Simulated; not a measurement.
{"formula": "Co3RhPd", "space_group": "Cmcm", "property": "plasma frequency and Fermi velocity", "method": {"name": "r²SCAN", "program": "The DFT code and BoltzTraP2 26.3.1", "known_error": "In our tests on 28 metals, its plasma frequencies missed the measured ones by 13% in the median and were mostly too high, most of all in the magnets Fe and FeSn, at 1.7 and 2.6 times the measured."}, "notes": ["BoltzTraP2 interpolated the bands from 726 irreducible k-points. The sums over the Fermi surface are at 300 K, without spin–orbit coupling. The plasma frequency is Drude's, unscreened. All electrons are taken to have one mean free path λ, which isn't calculated. Correlations that make electrons heavier are left out.", "These are the figures of the magnetic order that is given, and can change much with that order.", "The remaining notes are on the crystal's structure and ground state.", "r²SCAN puts the magnetic metals Cr, Fe and Co too low in energy beside many of their compounds, so one that has been made can seem unstable, most of all where that element is among its competing phases.", "r²SCAN can give a metal moments that are too large, or that the real one lacks, and can choose the wrong order."], "caution": "The crystal's structure or ground state is in some doubt; see the notes after the results.", "structure": {"cell": {"a": 3.9, "b": 12.439, "c": 5.156}, "sites": [["Co", "4c", 0, 0.3815, 0.25], ["Co", "8f", 0, 0.202, 0.5115], ["Rh", "4c", 0, 0.6159, 0.25], ["Pd", "4a", 0, 0, 0]], "relaxed_in": "r²SCAN", "starting_structure": "a calculated one from the Alexandria database"}, "values": {"plasma_frequency_eV": 4.62, "rms_fermi_velocity_1e5_m_per_s": 3.62, "resistivity_times_mean_free_path_1e-16_ohm_m2": 11.3, "lowest_plasma_frequency_eV": 4.19, "highest_plasma_frequency_eV": 5.19, "resistivity_times_mean_free_path_along_best_axis_1e-16_ohm_m2": 8.83, "resistivity_times_mean_free_path_along_worst_axis_1e-16_ohm_m2": 15.1, "spin_polarisation_of_current_percent": 56}, "ground_state": {"method": "r²SCAN", "program": "dft", "energy_above_hull_meV_per_atom": 77, "magnetic_order": "ferromagnetic"}, "notes_on_the_results": {"notes": ["The plasma frequency is 5.19 eV along c, 4.41 along b and 4.19 along a, with a root mean square of 4.62.", "The resistivity times λ is 8.83 × 10⁻¹⁶ Ω m² along c, 11.7 along a and 15.1 along b, with a harmonic mean of 11.3.", "The mean plasma frequency is 4.08 eV for the majority spin and 2.16 eV for the minority spin, which add in squares. In these sums the two spins have 0.15 and 0.63 states per eV and atom, with root-mean-square velocities of 7.40 and 1.88 × 10⁵ m/s. With one relaxation time, the current's spin polarisation is 56%, in favour of the majority spin.", "The remaining notes are on the crystal's structure and ground state.", "The ground state leaves out spin–orbit coupling, which is strong on Rh, and can change or remove the moments, and with them the order and any gap."]}, "run_times": {"this_property": ["r²SCAN single point with band energies, 6 runs (10 atoms, 756 k-points, spin-polarised): from 16 s (bands at 116 k-points) to 68 s (bands at 320 k-points) on 16 vCPUs, summing to 3.7 min.", "BoltzTraP2, band interpolation and Boltzmann transport, 3 runs (10 atoms, 17 bands): from 27 s (285 irreducible k-points) to 29 s (116 irreducible k-points) on 4 vCPUs (AMD EPYC), summing to 83 s.", "Together these used 64 vCPU-minutes."]}}